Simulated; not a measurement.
{"formula": "La3BO3N2", "space_group": "Pnma", "property": "spin–orbit splittings at the band edges", "method": {"name": "r²SCAN with spin–orbit coupling", "program": "dft", "known_error": "In our tests on 11 semiconductors with no atom heavier than tellurium, r²SCAN's split-off energies were typically 5% under the measured ones (in Carrier and Wei, arXiv:cond-mat/0403409), while its gaps are usually too narrow, and its spin splittings have had only one test against measurement (Sakano et al., arXiv:1205.3005)."}, "notes": ["The bands, and so the gap, were made self-consistent with spin–orbit coupling, with no atom moved.", "The crystal has an inversion, which with time reversal keeps every level twofold, so no band's spins are split.", "The remaining notes are on the crystal's structure and ground state.", "The gap in r²SCAN is typically 20 to 30% too narrow, by our tests."], "structure": {"cell": {"a": 12.721, "b": 3.706, "c": 11.029}, "sites": [["La", "4c", 0.1146, 0.25, 0.1101], ["La", "4c", 0.1275, 0.25, 0.7253], ["La", "4c", 0.3844, 0.25, 0.9172], ["B", "4c", 0.2902, 0.25, 0.4181], ["O", "4c", 0.4032, 0.25, 0.4211], ["O", "4c", 0.4464, 0.25, 0.7102], ["O", "4c", 0.4668, 0.25, 0.1102], ["N", "4c", 0.2329, 0.25, 0.5319], ["N", "4c", 0.2384, 0.25, 0.3002]], "relaxed_in": "r²SCAN", "starting_structure": "a calculated one from the Materials Project"}, "values": {"r²SCAN_gap_without_the_coupling_eV": 1.5, "r²SCAN_gap_with_the_coupling_eV": 1.5, "valence_top_at": "Γ", "conduction_bottom_at": "Γ", "valence_spin_splitting_meV": 0, "valence_spin_splitting_coefficient_α_eV_Å": 0, "conduction_spin_splitting_meV": 0, "conduction_spin_splitting_coefficient_α_eV_Å": 0}, "ground_state": {"method": "r²SCAN", "program": "dft", "energy_above_hull_meV_per_atom": 7, "magnetic_order": "none"}, "notes_on_the_results": {"notes": ["Without the coupling, neither edge is a threefold level that lies clear of the other bands, so no split-off energy is given."]}, "run_times": {"this_property": ["r²SCAN+SOC single point with band energies (36 atoms, 20 k-points, with a search for the band edges over many further k-points): 50 s on 16 vCPUs (AMD EPYC)."]}}